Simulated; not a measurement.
{"film": "amorphous HfO₂", "guest": "La", "charge": "+3", "method": "Plane-wave PAW DFT in our DFT code, at Γ, in fixed periodic cells with one added atom of the guest. Many starts were proposed by a learned potential, and r²SCAN found every structure here, with a cutoff of 330 eV, coarse grids and a held total spin. Energies are single points at those structures, with a free spin and the program's search for lower electronic states, in r²SCAN, r²SCAN+rVV10 and PBEsol at 570 eV, and in HSE06 and DD-PBE0 at 510 eV. (The cutoffs are smooth, and the program's warnings quote their upper ends, 10% higher.) Another method may prefer another site, spin or path than r²SCAN's. DD-PBE0 is PBE0 with 1/ε∞ of exact exchange, here 0.23. A full shell with a wide gap was tested for a magnetic state only in r²SCAN. There is no spin–orbit coupling, and no thermal or zero-point term. A cell's highest filled and lowest empty Kohn–Sham levels are given where they lie at the guest, shifted for its images, which can put them outside the gap.", "cells": "The film is modelled by 6 periodic cells, with no surface, which were chosen from 12 for a low energy and a wide gap. First the learned potential PET-MAD-S 1.6 quenched them from the melt at a median rate of about 70 K/ps, with springs to keep hot anions from pairing. r²SCAN, in an earlier build of our DFT code, then aged each by keeping whichever of over 100 local disturbances lowered it, and r²SCAN+rVV10 relaxed it to zero stress. This record uses 4 of them.", "check_against_measurements": "This film and charge haven't been checked. In the method's main check, which it missed, singly charged ions' barriers in SiO₂ and As₂Se₃ were about a quarter too low. Six looser comparisons were from 56% too low to 31% too high, and four disputed or doubtful measurements were missed by factors of 2 to 9.", "known_errors": "Cells' barriers scatter by a median 21% of their mean. A missed chain leaves a barrier too high, and a missed site too low. Searched twice as hard from another seed, 11 barriers under 2.8 eV moved by a mean of 7% (37% at worst). Higher ones are usually too high: 11 moved by a mean of 12% (39% at worst), mostly downwards. The RPA, at r²SCAN's structures, differed from 113 full shells' barriers by a mean of 4%, and VASP's r²SCAN from 14 barriers by 1%. In cells four times as large, 9 barriers at charge +1 moved by a mean of 1.4%, and 3 other saddles weren't found again. Real films have rarer and deeper traps, and other defects, than a few small cells do.", "film_alone": {"atoms_in_a_cell": {"Hf": 36, "O": 72}, "density_g_per_cm3": 9.71, "r²SCAN_permittivity_at_Γ_as_a_median_of_three_cells": {"static": 19.0, "optical": 4.43}, "gap_at_Γ_eV": {"r²SCAN": 4.46, "r²SCAN+rVV10": 4.43, "PBEsol": 3.91, "HSE06": 5.57, "DD-PBE0": 6.14}}, "definitions": "A cell's barrier is the highest top on the lowest chain of hops found that takes the guest from its lowest site to a site at least 10 Å away, and counts from the lowest site. The search, in r²SCAN, pulled the guest from the low sites in many directions, ran elastic bands between some of them, converged the saddles that mattered, and relaxed to both sides of each. The other methods were run only at the first site and r²SCAN's one or two highest tops, so they can miss their own highest. It's that atom's own barrier, with no field and no other defect. The charge is the whole cell's, and the barrier has no correction for its images. The film's strain energy is that of its atoms as they stand, with the guest taken away, over the untouched film. Its lasting change compares the last site with the first, each emptied and relaxed. Two of the film's atoms count as bonded up to 0.33 Å over their covalent radii's sum, unless both are Si, Ge, B or P and they share two or more N, O or C neighbours. A bond is listed as broken or made only if their distance also changes by over 0.5 Å, and a metal's contacts with metals, Si or Ge aren't listed.", "this_charge's_mean_energy_over_the_stablest_at_mid-gap_eV": {"r²SCAN": 0.0, "HSE06": 0.0}, "mean_barrier_eV": {"r²SCAN": 5.38, "r²SCAN+rVV10": 5.37, "PBEsol": 4.78, "HSE06": 5.38, "DD-PBE0": 5.39}, "methods_spread_percent_of_r²SCAN's": 11, "methods_agree_on_the_cells'_order": true, "rates": {"about": "log₁₀ of the rate a second of such a move, from each method's mean barrier, with an assumed prefactor of 10¹³ a second, no field, and the film and the charge unchanged. An error of 0.2 eV is 1.5 powers of ten at 400 °C.", "100 °C": {"r²SCAN": -59.7, "r²SCAN+rVV10": -59.5, "PBEsol": -51.6, "HSE06": -59.7, "DD-PBE0": -59.8, "r²SCAN's_slowest_and_fastest_cells": [-69.6, -39.6]}, "400 °C": {"r²SCAN": -27.3, "r²SCAN+rVV10": -27.2, "PBEsol": -22.8, "HSE06": -27.3, "DD-PBE0": -27.4, "r²SCAN's_slowest_and_fastest_cells": [-32.8, -16.1]}}, "by_cell": {"cell 1": {"search": "5 paths that a learned potential proposed, 351 pulls and 18 bands met 118 sites and 28 converged saddles, in 12,156 force calls, of which the last 4,715 gained little or nothing.", "barrier_eV": {"r²SCAN+rVV10": 3.9, "PBEsol": 3.42, "HSE06": 3.8, "DD-PBE0": 3.82}, "r²SCAN": {"lowest_site": {"film's_bonds_changed": {"broken": {"Hf–O": 9}, "made": {"Hf–O": 7}}, "neighbours_Å": "O 2.21, O 2.42, O 2.43, O 2.55, O 2.56, O 2.61, O 2.75, O 3.07, O 3.28", "guest's_Bader_charge_e": 2.1, "cell's_moment_μB": 0, "film's_strain_energy_eV": 3.81, "atoms_within_3.6_Å_of_the_guest_xyz": "O 1.59 -1.13 1.03; O -1.12 -1.82 1.13; O 1.08 -0.75 -2.05; O -2.43 0.75 -0.18; O 1.18 1.74 1.45; O 0.37 1.96 -1.69; O -1.24 -1.92 -1.52; Hf -1.68 2.15 -1.39; O -0.85 2.93 0.35; O 3.08 0.39 -0.35; Hf 0.50 -1.88 2.56; O -1.89 0.14 -2.67; O -1.76 1.26 2.59; Hf 2.85 -1.54 -1.10; Hf 1.20 3.27 -0.24; Hf -0.83 -3.43 -0.19"}, "highest_top": {"distance_from_the_lowest_site_Å": 5.0, "film's_bonds_changed_since_then": {"broken": {"Hf–O": 13}, "made": {"Hf–O": 14}}, "neighbours_Å": "O 2.10, O 2.27, O 2.33, O 2.35, O 2.44, O 2.84", "guest's_Bader_charge_e": 2.09, "cell's_moment_μB": 0, "film's_strain_energy_eV": 8.44, "atoms_within_3.6_Å_of_the_guest_xyz": "O 0.84 1.45 -1.26; O 0.12 -2.21 -0.50; O -2.08 -0.49 -0.93; O -1.36 0.28 1.90; O 1.54 -0.55 1.81; O 1.14 2.19 1.41; Hf -3.01 -0.43 0.95; O 1.14 -0.11 -2.99; O 3.18 0.44 0.26; Hf 2.89 -1.49 0.27; Hf 0.08 -0.06 3.27; O -2.20 -2.40 0.75; O -0.51 -2.08 2.72; Hf -0.05 1.66 -3.06; Hf 2.02 2.85 -0.58; Hf -0.14 -3.34 1.21"}, "hops": [{"top_eV": 1.98, "neighbours_at_the_top_Å": "O 2.33, O 2.39, O 2.47, O 2.50, O 2.54, O 2.80, O 2.80, O 2.96, O 3.01", "next_site_eV": 0.31, "neighbours_there_Å": "O 2.32, O 2.41, O 2.41, O 2.51, O 2.68, O 2.71, O 2.81, O 2.92, O 2.95", "guest_moves_Å": 0.2, "film's_largest_move_Å": 1.6, "lesser_sites_passed": 3}, {"top_eV": 3.72, "neighbours_at_the_top_Å": "O 2.10, O 2.20, O 2.33, O 2.55, O 2.70, O 2.70", "next_site_eV": 1.94, "neighbours_there_Å": "O 2.20, O 2.25, O 2.35, O 2.40, O 2.46, O 2.57, O 2.76", "guest_moves_Å": 3.7, "film's_largest_move_Å": 3.1, "lesser_sites_passed": 2}, {"neighbours_at_the_top_Å": "O 2.10, O 2.27, O 2.33, O 2.35, O 2.44, O 2.84", "next_site_eV": 0.77, "neighbours_there_Å": "O 2.24, O 2.34, O 2.40, O 2.41, O 2.47, O 2.51, O 2.68, O 2.77", "guest_moves_Å": 3.7, "film's_largest_move_Å": 3.1, "lesser_sites_passed": 5}, {"top_eV": 2.94, "neighbours_at_the_top_Å": "O 2.20, O 2.29, O 2.34, O 2.44, O 2.57, O 2.65, O 2.87", "next_site_eV": 1.61, "neighbours_there_Å": "O 2.24, O 2.24, O 2.27, O 2.37, O 2.46, O 2.69, O 2.88, O 3.01, O 3.13", "guest_moves_Å": 2.5, "film's_largest_move_Å": 1.4, "lesser_sites_passed": 2}, {"top_eV": 3.14, "neighbours_at_the_top_Å": "O 2.24, O 2.26, O 2.27, O 2.31, O 2.41, O 2.57", "next_site_eV": 1.7, "neighbours_there_Å": "O 2.22, O 2.39, O 2.43, O 2.49, O 2.53, O 2.56, O 2.64", "guest_moves_Å": 2.0, "film's_largest_move_Å": 2.4, "lesser_sites_passed": 4}, {"top_eV": 2.93, "neighbours_at_the_top_Å": "O 2.17, O 2.31, O 2.39, O 2.42, O 2.98, O 3.14, O 3.21, O 3.31", "next_site_eV": 2.24, "neighbours_there_Å": "O 2.22, O 2.41, O 2.43, O 2.49, O 2.54, O 2.62, O 2.69, O 2.79", "guest_moves_Å": 2.4, "film's_largest_move_Å": 1.0, "lesser_sites_passed": 1}], "film's_bonds_changed_at_the_end": {"broken": {"Hf–O": 16}, "made": {"Hf–O": 22}}, "lasting_change_in_the_film_eV": 4.23}}, "cell 2": {"search": "5 paths that a learned potential proposed, 202 pulls and 15 bands met 141 sites and 34 converged saddles, in 15,414 force calls, of which the last 4,976 gained little or nothing.", "barrier_eV": {"r²SCAN": 6.12, "r²SCAN+rVV10": 6.07, "PBEsol": 5.41, "HSE06": 6.25, "DD-PBE0": 6.23}, "r²SCAN": {"lowest_site": {"film's_bonds_changed": {"broken": {"Hf–O": 14}, "made": {"Hf–O": 16}}, "neighbours_Å": "O 2.32, O 2.32, O 2.44, O 2.54, O 2.55, O 2.55, O 2.56, O 2.74, O 3.04, O 3.21", "guest's_Bader_charge_e": 2.17, "cell's_moment_μB": 0, "film's_strain_energy_eV": 4.04, "atoms_within_3.6_Å_of_the_guest_xyz": "O 1.61 -1.29 1.07; O -0.87 -1.32 1.69; O 0.52 -1.79 -1.58; O -2.31 0.93 0.49; O 1.70 1.90 -0.04; O 0.06 1.31 2.19; O -1.95 -1.49 -0.75; O 0.45 0.91 -2.54; O 2.64 -0.81 -1.27; O -0.44 3.18 0.19; Hf -3.00 0.17 -1.28; Hf 0.52 2.83 -1.75; Hf 2.04 -2.75 -0.49; O 0.22 -3.41 0.60; Hf -1.68 2.57 1.78; Hf 1.75 -0.61 -3.08; O -2.15 2.05 -2.03"}, "highest_top": {"distance_from_the_lowest_site_Å": 6.4, "film's_bonds_changed_since_then": {"broken": {"Hf–O": 27}, "made": {"Hf–O": 31}}, "neighbours_Å": "O 2.28, O 2.29, O 2.34, O 2.43, O 2.54, O 2.72, O 2.75, Hf 2.97", "guest's_Bader_charge_e": 2.04, "cell's_moment_μB": 0, "film's_strain_energy_eV": 7.41, "atoms_within_3.6_Å_of_the_guest_xyz": "O -1.97 -0.52 1.03; O 1.69 0.12 -1.54; O 0.07 1.43 1.85; O 1.85 -0.72 1.39; O -0.95 1.84 -1.47; O 0.22 -2.67 0.45; O -1.77 -1.89 -0.94; Hf -2.62 -0.06 -1.40; Hf 2.97 0.59 0.16; O 2.01 2.39 -0.42; Hf -1.54 0.32 2.78; Hf 0.70 -0.50 -3.21; O -1.30 -0.28 -3.07; Hf -1.70 -2.77 1.15; O -3.14 1.52 -0.28"}, "hops": [{"top_eV": 2.31, "neighbours_at_the_top_Å": "O 2.35, O 2.37, O 2.38, O 2.48, O 2.48, O 2.49, O 2.66, O 2.67, O 2.74", "next_site_eV": 1.13, "neighbours_there_Å": "O 2.32, O 2.35, O 2.36, O 2.50, O 2.50, O 2.52, O 2.57, O 2.59, O 2.74", "guest_moves_Å": 0.3, "film's_largest_move_Å": 1.2, "lesser_sites_passed": 3}, {"top_eV": 2.8, "neighbours_at_the_top_Å": "O 2.34, O 2.38, O 2.39, O 2.48, O 2.53, O 2.54, O 2.57, O 2.66, O 2.92", "next_site_eV": 0.67, "neighbours_there_Å": "O 2.31, O 2.35, O 2.48, O 2.49, O 2.53, O 2.54, O 2.55, O 2.65, O 3.10", "guest_moves_Å": 0.2, "film's_largest_move_Å": 2.8}, {"top_eV": 1.82, "neighbours_at_the_top_Å": "O 2.24, O 2.35, O 2.39, O 2.40, O 2.46, O 2.57, O 2.77, O 2.94", "next_site_eV": 1.41, "neighbours_there_Å": "O 2.22, O 2.36, O 2.40, O 2.41, O 2.43, O 2.62, O 2.99, O 3.06", "guest_moves_Å": 1.1, "film's_largest_move_Å": 1.3, "lesser_sites_passed": 2}, {"top_eV": 6.12, "neighbours_at_the_top_Å": "O 2.28, O 2.29, O 2.34, O 2.43, O 2.54, O 2.72, O 2.75, Hf 2.97", "next_site_eV": 1.26, "neighbours_there_Å": "O 2.25, O 2.35, O 2.40, O 2.43, O 2.48, O 2.52, O 2.76", "guest_moves_Å": 7.8, "film's_largest_move_Å": 2.0, "lesser_sites_passed": 4}, {"top_eV": 4.76, "neighbours_at_the_top_Å": "O 2.25, O 2.33, O 2.36, O 2.40, O 2.46, O 2.80, O 2.82, O 2.98, O 3.16", "next_site_eV": 3.38, "neighbours_there_Å": "O 2.33, O 2.34, O 2.35, O 2.47, O 2.52, O 2.57, O 2.58, O 2.95, O 3.09, O 3.19", "guest_moves_Å": 1.8, "film's_largest_move_Å": 1.6}], "film's_bonds_changed_at_the_end": {"broken": {"Hf–O": 41}, "made": {"Hf–O": 38}}, "lasting_change_in_the_film_eV": 3.54}}, "cell 3": {"search": "6 paths that a learned potential proposed, 173 pulls and 9 bands met 112 sites and 36 converged saddles, in 12,319 force calls, of which the last 5,344 gained little or nothing.", "barrier_eV": {"r²SCAN": 5.95, "r²SCAN+rVV10": 5.97, "PBEsol": 5.27, "HSE06": 5.88, "DD-PBE0": 5.93}, "r²SCAN": {"lowest_site": {"film's_bonds_changed": "none", "neighbours_Å": "O 2.35, O 2.38, O 2.49, O 2.49, O 2.62, O 2.65, O 2.72, O 3.11", "guest's_Bader_charge_e": 2.18, "cell's_moment_μB": 0, "film's_strain_energy_eV": 3.16, "atoms_within_3.6_Å_of_the_guest_xyz": "O 0.78 -2.16 0.48; O -1.73 -1.19 1.12; O 0.70 0.73 -2.27; O -1.72 -0.61 -1.70; O 1.17 0.63 2.26; O -1.30 1.19 1.97; O 0.43 2.67 0.31; O 2.54 1.71 -0.52; Hf 1.00 2.60 -1.72; Hf 0.01 -2.30 2.54; Hf 2.31 2.13 1.46; O -1.11 2.60 -2.11; Hf -2.74 1.31 -1.86; Hf -3.11 -1.79 -0.24"}, "highest_top": {"distance_from_the_lowest_site_Å": 10.7, "film's_bonds_changed_since_then": {"broken": {"Hf–O": 15}, "made": {"Hf–O": 13}}, "neighbours_Å": "O 2.17, O 2.33, O 2.34, O 2.43, O 2.44, O 2.57, O 2.73, O 2.82", "guest's_Bader_charge_e": 2.04, "cell's_moment_μB": 0, "highest_filled_level": {"over_the_film's_valence_edge_eV": 0.22, "share_on_the_guest": 0.0}, "film's_strain_energy_eV": 7.98, "atoms_within_3.6_Å_of_the_guest_xyz": "O -1.98 -0.70 0.54; O -0.24 1.38 1.86; O 0.65 1.16 -1.93; O 1.90 -1.51 -0.22; O 0.69 -0.87 2.17; O 2.20 1.33 0.11; O -2.13 1.66 -0.43; O -0.62 -2.44 -1.28; Hf 2.42 -0.15 -1.81; Hf -1.30 -0.95 2.60; O -0.72 -2.70 1.29; Hf 1.53 2.01 1.99; Hf -1.27 2.05 -2.15; O -1.87 0.19 -2.89; Hf -2.29 -2.58 -0.15; Hf 1.06 -3.37 -0.15; Hf 1.69 2.93 -1.14"}, "hops": [{"top_eV": 0.59, "neighbours_at_the_top_Å": "O 2.39, O 2.39, O 2.46, O 2.56, O 2.58, O 2.72, O 2.81, O 3.11, O 3.26", "next_site_eV": 0.14, "neighbours_there_Å": "O 2.39, O 2.40, O 2.42, O 2.54, O 2.62, O 2.70, O 2.90, O 3.11", "guest_moves_Å": 0.1, "film's_largest_move_Å": 1.3, "lesser_sites_passed": 1}, {"top_eV": 5.56, "neighbours_at_the_top_Å": "O 2.28, O 2.29, O 2.35, O 2.37, O 2.53, O 2.61, O 2.63, O 2.98, O 3.15", "next_site_eV": 3.55, "neighbours_there_Å": "O 2.30, O 2.33, O 2.38, O 2.44, O 2.58, O 2.60, O 2.68, O 3.00, O 3.04, Hf 3.09", "guest_moves_Å": 5.3, "film's_largest_move_Å": 1.6, "lesser_sites_passed": 5}, {"top_eV": 4.03, "neighbours_at_the_top_Å": "O 2.22, O 2.25, O 2.37, O 2.49, O 2.53, O 2.96, O 3.04, O 3.11", "next_site_eV": 1.93, "neighbours_there_Å": "O 2.29, O 2.31, O 2.34, O 2.42, O 2.62, O 2.66, O 2.77, O 2.77", "guest_moves_Å": 2.1, "film's_largest_move_Å": 0.7}, {"top_eV": 2.69, "top_is": "the highest point of a pull or a band, as no saddle converged", "neighbours_at_the_top_Å": "O 2.27, O 2.27, O 2.27, O 2.36, O 2.54, O 2.77, O 2.85, O 2.95", "next_site_eV": 0.94, "neighbours_there_Å": "O 2.17, O 2.28, O 2.40, O 2.43, O 2.72, O 2.76, O 2.86, O 2.90, O 3.18", "guest_moves_Å": 0.2, "film's_largest_move_Å": 0.8}, {"top_eV": 2.07, "neighbours_at_the_top_Å": "O 2.16, O 2.43, O 2.46, O 2.58, O 2.67, O 2.80, O 2.96, O 3.03", "next_site_eV": 0.27, "neighbours_there_Å": "O 2.25, O 2.46, O 2.50, O 2.54, O 2.69, O 2.85, O 2.88, O 2.93, O 2.95", "guest_moves_Å": 0.9, "film's_largest_move_Å": 2.4, "lesser_sites_passed": 2}, {"top_eV": 5.95, "neighbours_at_the_top_Å": "O 2.17, O 2.33, O 2.34, O 2.43, O 2.44, O 2.57, O 2.73, O 2.82", "next_site_eV": 4.52, "neighbours_there_Å": "O 2.30, O 2.34, O 2.41, O 2.42, O 2.50, O 2.56, O 2.61, O 2.73, O 2.98, O 3.09", "guest_moves_Å": 4.8, "film's_largest_move_Å": 1.6, "lesser_sites_passed": 2}], "film's_bonds_changed_at_the_end": {"broken": {"Hf–O": 18}, "made": {"Hf–O": 16}}, "lasting_change_in_the_film_eV": 1.45}}, "cell 4": {"search": "11 paths that a learned potential proposed, 555 pulls and 26 bands met 286 sites and 60 converged saddles, in 30,647 force calls, of which the last 5,174 gained little or nothing. It had gone on from a lower site that was found after it first ended.", "barrier_eV": {"r²SCAN": 5.57, "r²SCAN+rVV10": 5.55, "PBEsol": 5.01, "HSE06": 5.59, "DD-PBE0": 5.6}, "r²SCAN": {"lowest_site": {"film's_bonds_changed": {"broken": {"Hf–O": 15}, "made": {"Hf–O": 17}}, "neighbours_Å": "O 2.31, O 2.34, O 2.38, O 2.46, O 2.61, O 2.75", "guest's_Bader_charge_e": 2.22, "cell's_moment_μB": 0, "film's_strain_energy_eV": 3.76, "atoms_within_3.6_Å_of_the_guest_xyz": "O 2.22 -0.27 -0.59; O -0.75 -2.11 -0.69; O -0.93 0.70 -2.08; O -1.41 1.92 0.59; O 1.36 2.14 0.62; O -0.69 -1.78 1.98; O 1.80 -0.95 2.69; O -1.04 0.36 3.29; Hf 2.98 1.74 -0.55; Hf -2.02 -2.84 0.78; O 1.67 2.22 -2.26"}, "highest_top": {"distance_from_the_lowest_site_Å": 4.2, "film's_bonds_changed_since_then": {"broken": {"Hf–O": 6}, "made": {"Hf–O": 10}}, "neighbours_Å": "O 2.25, O 2.31, O 2.37, O 2.40, O 2.40, O 2.53, O 2.98, O 3.09, O 3.28", "guest's_Bader_charge_e": 2.07, "cell's_moment_μB": 0, "film's_strain_energy_eV": 6.13, "atoms_within_3.6_Å_of_the_guest_xyz": "O 0.47 -1.41 1.68; O 0.02 2.31 -0.01; O 0.89 -1.74 -1.34; O 2.14 0.65 -0.87; O -0.87 0.22 -2.23; O -1.76 0.79 1.63; O -2.13 -2.00 0.56; O -2.86 0.82 -0.85; Hf -1.45 2.20 -1.63; Hf -0.44 -3.07 -0.12; Hf -0.76 -0.17 3.18; O 0.38 1.48 2.91; Hf 1.98 2.58 -0.55; Hf -0.21 -1.39 -3.11; Hf -0.98 2.81 1.86"}, "hops": [{"top_eV": 1.31, "neighbours_at_the_top_Å": "O 2.31, O 2.36, O 2.41, O 2.45, O 2.52, O 2.67, O 3.02, O 3.27", "next_site_eV": 0.73, "neighbours_there_Å": "O 2.32, O 2.37, O 2.37, O 2.46, O 2.49, O 2.72, O 3.12, O 3.28", "guest_moves_Å": 0.3, "film's_largest_move_Å": 2.1, "lesser_sites_passed": 1}, {"top_eV": 5.57, "neighbours_at_the_top_Å": "O 2.25, O 2.31, O 2.37, O 2.40, O 2.40, O 2.53, O 2.98, O 3.09, O 3.28", "next_site_eV": 2.33, "neighbours_there_Å": "O 2.33, O 2.44, O 2.44, O 2.45, O 2.56, O 2.68, O 2.71, O 3.11", "guest_moves_Å": 7.5, "film's_largest_move_Å": 2.0, "lesser_sites_passed": 1}, {"top_eV": 3.46, "top_is": "the highest point of a pull or a band, as no saddle converged", "neighbours_at_the_top_Å": "O 2.26, O 2.32, O 2.45, O 2.47, O 2.63, O 2.70, O 3.17, O 3.19, O 3.23", "next_site_eV": 1.89, "neighbours_there_Å": "O 2.33, O 2.37, O 2.44, O 2.44, O 2.45, O 2.62, O 2.78", "guest_moves_Å": 0.3, "film's_largest_move_Å": 1.4}, {"top_eV": 4.5, "neighbours_at_the_top_Å": "O 2.16, O 2.19, O 2.46, O 2.47, O 2.63, O 2.68", "next_site_eV": 3.73, "neighbours_there_Å": "O 2.23, O 2.33, O 2.38, O 2.38, O 2.62, O 2.66, O 2.74, O 3.24", "guest_moves_Å": 4.4, "film's_largest_move_Å": 0.9}, {"top_eV": 4.01, "neighbours_at_the_top_Å": "O 2.26, O 2.34, O 2.35, O 2.39, O 2.65, O 2.72, O 2.75, O 3.04", "next_site_eV": 3.44, "neighbours_there_Å": "O 2.25, O 2.29, O 2.37, O 2.40, O 2.60, O 2.63, O 2.87", "guest_moves_Å": 0.3, "film's_largest_move_Å": 1.5, "lesser_sites_passed": 1}, {"top_eV": 4.12, "neighbours_at_the_top_Å": "O 2.21, O 2.22, O 2.32, O 2.67, O 2.68, O 2.87, O 2.92, O 3.19", "next_site_eV": 2.72, "neighbours_there_Å": "O 2.25, O 2.34, O 2.40, O 2.46, O 2.60, O 2.69, O 2.74, O 2.81", "guest_moves_Å": 2.1, "film's_largest_move_Å": 0.9}], "film's_bonds_changed_at_the_end": {"broken": {"Hf–O": 13}, "made": {"Hf–O": 14}}, "lasting_change_in_the_film_eV": 0.43}}}, "doubts": ["Some of these results are doubtful; see the notes after them."], "notes_on_the_results": {"doubts": ["In cell 1 the guest leaves the film damaged, so a lower way probably exists, which may be a collective one.", "In cell 2 the guest leaves the film damaged, so a lower way probably exists, which may be a collective one.", "In cell 3 the guest leaves the film damaged, so a lower way probably exists, which may be a collective one."]}, "run_times": ["further relaxations at one charge, in r²SCAN at the searches' cutoff, in our DFT code (109 atoms): 74 s on one H200.", "a stretch of the search for hops, in r²SCAN at the searches' cutoff, in our DFT code, 2 runs (109 atoms): 389 to 1,063 s each on one H200.", "searches for saddles and their ends with a learned potential, and not DFT, 10 runs (109 atoms): 636 to 1,124 s each on one shared H100.", "saddles from proposed paths, in r²SCAN at the searches' cutoff, in our DFT code (109 atoms): 113 s on one H200.", "single points in r²SCAN, with the search for lower states, in our DFT code, 17 runs (108 to 109 atoms): 127 to 825 s each on 8 vCPUs (AMD EPYC, AMD EPYC 9755).", "single points in r²SCAN, then r²SCAN+rVV10, then PBEsol, with the search for lower states, in our DFT code, 9 runs (109 atoms): 108 to 230 s each on 8 vCPUs (AMD EPYC, AMD EPYC 9755).", "single points in HSE06, then DD-PBE0, with the search for lower states, in our DFT code, 3 runs (109 atoms): 17 to 29 s each on one H200.", "relaxations of the film with the guest taken out, in r²SCAN at the searches' cutoff, in our DFT code, 5 runs (108 atoms): 353 to 828 s each on 4 vCPUs (AMD EPYC, AMD EPYC 9755).", "further relaxations at one charge, in r²SCAN at the searches' cutoff, in our DFT code, 3 runs (109 atoms): 62 to 73 s each on one H100.", "a stretch of the search for hops, in r²SCAN at the searches' cutoff, in our DFT code, 8 runs (109 atoms): 387 to 1,760 s each on one H100.", "saddles from proposed paths, in r²SCAN at the searches' cutoff, in our DFT code, 4 runs (109 atoms): 115 to 191 s each on one H100.", "single points in HSE06, then DD-PBE0, with the search for lower states, in our DFT code, 6 runs (109 atoms): 18 to 28 s each on one H100."]}